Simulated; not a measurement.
{"formula": "Nb6NiSn2", "space_group": "P-62m", "property": "optical response and colour of a metal", "method": {"name": "r²SCAN", "program": "dft", "known_error": "In our tests on 21 metals, its reflectance near 633 nm missed the measured one by 4 percentage points in the median, but by 19 to 28 in copper, TiN and AuAl₂, and in an earlier test by 38 in VN."}, "notes": ["The spectrum is that of independent particles, without local fields or spin–orbit coupling. The free electrons' damping isn't calculated, but taken as 0.1 eV. The transitions between bands are smeared by 0.1 eV, and their lifetimes, which would smooth peaks and dips, are left out.", "A reflectance is a flat surface's at normal incidence, and the colour is that of its mirror reflection in daylight. They and ε are means over polarisations. The film is free-standing and has that mean ε, and the sunlight is AM1.5G. The sphere is far smaller than the wavelength, and a value for a range is a mean over photon energy. The dip is the lowest clear local minimum from 390 to 750 nm, and its place is only rough.", "The lowest plasmon is taken as the first energy at which ε₁ rises through zero with an ε₂ under 2, or under 5 if that zero is sharp. The strongest peak of energy loss can lie far higher. Over 8 eV ε₁ often grazes zero, so the plasmon can be many eV wide, and another zero could have counted. Its energy hasn't been tested against measurement."], "structure": {"cell": {"a": 7.398, "c": 3.479}, "sites": [["Nb", "3f", 0.3818, 0, 0], ["Nb", "3g", 0.7587, 0, 0.5], ["Ni", "1a", 0, 0, 0], ["Sn", "2d", "1/3", "2/3", 0.5]], "relaxed_in": "r²SCAN", "starting_structure": "a calculated one from the Alexandria database"}, "values": {"unscreened_plasma_energy_of_free_electrons_eV": 2.45, "least_unscreened_plasma_energy_over_polarisations_eV": 1.83, "polarisation_of_plasmon_and_onset": "along c", "lowest_plasmon_eV": 18.67, "interband_onset_eV": null, "reflectance_percent": {"450 nm": 50, "550 nm": 55, "633 nm": 55, "650 nm": 55}, "permittivity_at_633_nm": {"ε1": 5.1, "ε2": 26}, "dip_in_reflectance": {"wavelength_nm": 430, "reflectance_percent": 49}, "interband_ε2": {"0.5 eV": 79, "0.75 eV": 44, "1 eV": 43, "1.25 eV": 40, "1.5 eV": 36, "2 eV": 26, "3 eV": 20, "5 eV": 9.7}, "colour_CIELAB": {"L*": 79, "a*": 0, "b*": 4, "C*": 4}, "sunlight_absorbed_by_an_opaque_piece_percent": 42, "daylight_through_a_10_nm_film_percent": 20, "width_of_hyperbolic_range_eV": 0.0, "absorption_of_a_small_sphere_in_water_um2_per_um3": {"400 to 700 nm": 12, "700 to 1350 nm": 3.9}, "mean_interband_ε2_from_800_to_2500_nm": 44}, "ground_state": {"method": "r²SCAN", "program": "dft", "energy_above_hull_meV_per_atom": 108, "magnetic_order": "none"}, "notes_on_the_results": {"notes": ["The free electrons' plasma energy is 2.45 eV (1.8 across c and 3.4 along c). The plasmon is given for light polarised along c, where the crystal conducts best. That polarisation's ε₁ first rises through zero at 0.39 eV, but with an ε₂ of 103 that is too damped to count as a plasmon. The lowest zero that is sharp, or has little loss, is the plasmon at 18.67 eV.", "Up to 8 eV, the mean ε₂ of the transitions between bands has a local peak of 86 at 0.4 eV. For light polarised along c, the ε₂ of the transitions between bands is already over 1 at 0.3 eV, the lowest energy that is looked at, so no onset is given. A clear window, in which it stays under 1 just above the plasmon, is looked for only where the plasmon lies under 5 eV.", "At 633 nm, depending on the polarisation, it reflects 54% across c and 58% along c, a contrast of 4 points.", "The absorption of a small sphere of it in water has no strong, clear peak between 0.5 and 5 eV, but rises to 54 μm² per μm³ by 5 eV. The sphere's plasmon needs ε₁ near −3.5 and a small ε₂.", "From 2.04 eV to 2.77 eV, ε₁ is negative for one polarisation and positive for another, and that is the widest of several such stretches. But to count as hyperbolic it has to be larger in size than ε₂ in both, and no such range is 0.05 eV wide. Within that stretch it comes nearest at 2.32 eV, where ε is 5.3 + 20i across c and −5.0 + 18i along c."]}, "run_times": {"this_property": ["r²SCAN single point with independent-particle optics (9 atoms, 468 k-points, 147 bands, k·p interpolation between the k-points): 2.5 min on 4 vCPUs (Intel Xeon)."]}}